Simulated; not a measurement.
{"series": "Core levels of the products of the adsorption of SiI4 on the close-packed faces of bare metals", "what_changes": "the metal", "about": "These values are gathered from the members' own records, and the series may have further members that aren't given here. A pair of members is compared in the methods that have both. The methods disagree on it if two put it in opposite orders, each by more than any stated margin, and it's otherwise too close to tell if one is within that margin. Signs are counted likewise. A percentage is null where the mean size is within the margin. Agreement between methods doesn't show that they're right.", "quantities": [{"quantity": "Si 2p3/2 binding energy from the Fermi level, in eV", "methods_and_checks": ["Plane-wave PAW DFT in VASP 6.6.1, as the difference of total energies with and without a core hole, corrected on a surface for the hole's periodic images. Each functional takes the same structure, which r²SCAN+rVV10 in our DFT code relaxed, mostly from a learned potential's proposal. Each element's binding energies are tied to one measured line, so the functionals' agreement on their size shows little, and it's their changes between members that test them. The runs have a frozen core, and on our test molecules r²SCAN's 2p shifts of Al, Si, P and S were on average 6 to 7% larger than all-electron PySCF's, by up to 0.6 eV, and some metals' were off by as large a share or more. A small shift whose initial- and final-state parts nearly cancel can be off by a larger one. A member with unlike atoms of an element gives the sort that its note names. Unless the quantity names an element, that atom can be of another element from one member to the next, as the one that binds comes first. Outside metals each face has its own zero, its vacuum level, so a change of binding energy between faces includes that of their potentials, and spectra wouldn't show it as it stands. Members can differ in their site and coverage, and their own records have the known errors."], "members": [{"member": "bare Co(0001)", "note": "2p3/2 of Si, bonded to 3 Co of the surface; its sort is unchecked against measurements", "r²SCAN": 98.91, "RPBE": 99.06, "PBEsol": 99.22}, {"member": "bare Cu(111)", "note": "2p3/2 of Si in ISi, bonded to I, and to 3 Cu of the surface; its sort is unchecked against measurements", "r²SCAN": 99.36, "RPBE": 99.43, "PBEsol": 99.61}, {"member": "bare Mo(110)", "note": "2p3/2 of Si, bonded to 4 Mo of the surface; its sort is unchecked against measurements", "r²SCAN": 98.1, "RPBE": 98.28, "PBEsol": 98.47}, {"member": "bare Ru(0001)", "note": "2p3/2 of Si, bonded to 3 Ru of the surface; its sort is unchecked against measurements", "r²SCAN": 98.46, "RPBE": 98.58, "PBEsol": 98.76}, {"member": "bare Rh(111)", "note": "2p3/2 of Si in ISi, bonded to I, and to 3 Rh of the surface; its sort is unchecked against measurements", "r²SCAN": 99.37, "RPBE": 99.43, "PBEsol": 99.57}, {"member": "bare W(110)", "note": "2p3/2 of Si, bonded to 4 W of the surface; its sort is unchecked against measurements", "r²SCAN": 97.99, "RPBE": 98.16, "PBEsol": 98.36}], "agreement": {"margin": 0.1, "all methods": {"on_each_member's_sign": {"agree": 6, "disagree": 0}, "on_each_pair's_order": {"agree": 14, "disagree": 0, "too_close_to_tell": 1}}, "RPBE against r²SCAN": {"on_each_member's_sign": {"agree": 6, "disagree": 0}, "on_each_pair's_order": {"agree": 14, "disagree": 0, "too_close_to_tell": 1}, "mean_difference": 0.125, "mean_absolute_difference_as_percent_of_the_mean_size": 0.1, "mean_absolute_difference_in_changes_between_members_as_percent_of_their_mean_size": 8.4}, "PBEsol against r²SCAN": {"on_each_member's_sign": {"agree": 6, "disagree": 0}, "on_each_pair's_order": {"agree": 14, "disagree": 0, "too_close_to_tell": 1}, "mean_difference": 0.3, "mean_absolute_difference_as_percent_of_the_mean_size": 0.3, "mean_absolute_difference_in_changes_between_members_as_percent_of_their_mean_size": 11.0}}}, {"quantity": "shift from free SiI4's Si bonded to 4 I, in eV", "methods_and_checks": ["Plane-wave PAW DFT in VASP 6.6.1, as the difference of total energies with and without a core hole, corrected on a surface for the hole's periodic images. Each functional takes the same structure, which r²SCAN+rVV10 in our DFT code relaxed, mostly from a learned potential's proposal. Each element's binding energies are tied to one measured line, so the functionals' agreement on their size shows little, and it's their changes between members that test them. The runs have a frozen core, and on our test molecules r²SCAN's 2p shifts of Al, Si, P and S were on average 6 to 7% larger than all-electron PySCF's, by up to 0.6 eV, and some metals' were off by as large a share or more. A small shift whose initial- and final-state parts nearly cancel can be off by a larger one. A member with unlike atoms of an element gives the sort that its note names. Unless the quantity names an element, that atom can be of another element from one member to the next, as the one that binds comes first. Outside metals each face has its own zero, its vacuum level, so a change of binding energy between faces includes that of their potentials, and spectra wouldn't show it as it stands. Members can differ in their site and coverage, and their own records have the known errors."], "members": [{"member": "bare Co(0001)", "note": "2p3/2 of Si, bonded to 3 Co of the surface; counted from free SiI4's Si bonded to 4 I; its sort is unchecked against measurements", "r²SCAN": -4.87, "RPBE": -4.67, "PBEsol": -4.39}, {"member": "bare Cu(111)", "note": "2p3/2 of Si in ISi, bonded to I, and to 3 Cu of the surface; counted from free SiI4's Si bonded to 4 I; its sort is unchecked against measurements", "r²SCAN": -4.58, "RPBE": -4.46, "PBEsol": -4.18}, {"member": "bare Mo(110)", "note": "2p3/2 of Si, bonded to 4 Mo of the surface; counted from free SiI4's Si bonded to 4 I; its sort is unchecked against measurements", "r²SCAN": -6.06, "RPBE": -5.79, "PBEsol": -5.5}, {"member": "bare Ru(0001)", "note": "2p3/2 of Si, bonded to 3 Ru of the surface; counted from free SiI4's Si bonded to 4 I; its sort is unchecked against measurements", "r²SCAN": -5.29, "RPBE": -5.06, "PBEsol": -4.77}, {"member": "bare Rh(111)", "note": "2p3/2 of Si in ISi, bonded to I, and to 3 Rh of the surface; counted from free SiI4's Si bonded to 4 I; its sort is unchecked against measurements", "r²SCAN": -4.28, "RPBE": -4.11, "PBEsol": -3.86}, {"member": "bare W(110)", "note": "2p3/2 of Si, bonded to 4 W of the surface; counted from free SiI4's Si bonded to 4 I; its sort is unchecked against measurements", "r²SCAN": -5.88, "RPBE": -5.66, "PBEsol": -5.43}], "agreement": {"margin": 0.1, "all methods": {"on_each_member's_sign": {"agree": 6, "disagree": 0}, "on_each_pair's_order": {"agree": 14, "disagree": 0, "too_close_to_tell": 1}}, "RPBE against r²SCAN": {"on_each_member's_sign": {"agree": 6, "disagree": 0}, "on_each_pair's_order": {"agree": 15, "disagree": 0}, "mean_difference": 0.202, "mean_absolute_difference_as_percent_of_the_mean_size": 3.9, "mean_absolute_difference_in_changes_between_members_as_percent_of_their_mean_size": 7.2}, "PBEsol against r²SCAN": {"on_each_member's_sign": {"agree": 6, "disagree": 0}, "on_each_pair's_order": {"agree": 14, "disagree": 0, "too_close_to_tell": 1}, "mean_difference": 0.472, "mean_absolute_difference_as_percent_of_the_mean_size": 9.1, "mean_absolute_difference_in_changes_between_members_as_percent_of_their_mean_size": 8.5}}}, {"quantity": "I 3d5/2 binding energy from the Fermi level, in eV", "methods_and_checks": ["Plane-wave PAW DFT in VASP 6.6.1, as the difference of total energies with and without a core hole, corrected on a surface for the hole's periodic images. Each functional takes the same structure, which r²SCAN+rVV10 in our DFT code relaxed, mostly from a learned potential's proposal. Each element's binding energies are tied to one measured line, so the functionals' agreement on their size shows little, and it's their changes between members that test them. The runs have a frozen core, and on our test molecules r²SCAN's 2p shifts of Al, Si, P and S were on average 6 to 7% larger than all-electron PySCF's, by up to 0.6 eV, and some metals' were off by as large a share or more. A small shift whose initial- and final-state parts nearly cancel can be off by a larger one. A member with unlike atoms of an element gives the sort that its note names. Unless the quantity names an element, that atom can be of another element from one member to the next, as the one that binds comes first. Outside metals each face has its own zero, its vacuum level, so a change of binding energy between faces includes that of their potentials, and spectra wouldn't show it as it stands. Members can differ in their site and coverage, and their own records have the known errors."], "members": [{"member": "bare Co(0001)", "note": "3d5/2 of I, bonded to 3 Co of the surface; its sort is unchecked against measurements", "r²SCAN": 619.48, "RPBE": 619.53, "PBEsol": 619.53}, {"member": "bare Cu(111)", "note": "3d5/2 of I, bonded to 3 Cu of the surface; its sort is unchecked against measurements", "r²SCAN": 619.33, "RPBE": 619.41, "PBEsol": 619.38}, {"member": "bare Mo(110)", "note": "3d5/2 of I, bonded to 3 Mo of the surface; its sort is unchecked against measurements", "r²SCAN": 620.05, "RPBE": 620.11, "PBEsol": 620.12}, {"member": "bare Ru(0001)", "note": "3d5/2 of I, bonded to 3 Ru of the surface; its sort is unchecked against measurements", "r²SCAN": 619.87, "RPBE": 619.94, "PBEsol": 619.95}, {"member": "bare Rh(111)", "note": "3d5/2 of I, bonded to 3 Rh of the surface; its sort is unchecked against measurements", "r²SCAN": 619.67, "RPBE": 619.75, "PBEsol": 619.76}, {"member": "bare W(110)", "note": "3d5/2 of I, bonded to 3 W of the surface; its sort is unchecked against measurements", "r²SCAN": 620.1, "RPBE": 620.17, "PBEsol": 620.17}], "agreement": {"margin": 0.1, "all methods": {"on_each_member's_sign": {"agree": 6, "disagree": 0}, "on_each_pair's_order": {"agree": 14, "disagree": 0, "too_close_to_tell": 1}}, "RPBE against r²SCAN": {"on_each_member's_sign": {"agree": 6, "disagree": 0}, "on_each_pair's_order": {"agree": 14, "disagree": 0, "too_close_to_tell": 1}, "mean_difference": 0.0683, "mean_absolute_difference_as_percent_of_the_mean_size": 0.0, "mean_absolute_difference_in_changes_between_members_as_percent_of_their_mean_size": 3.6}, "PBEsol against r²SCAN": {"on_each_member's_sign": {"agree": 6, "disagree": 0}, "on_each_pair's_order": {"agree": 14, "disagree": 0, "too_close_to_tell": 1}, "mean_difference": 0.0683, "mean_absolute_difference_as_percent_of_the_mean_size": 0.0, "mean_absolute_difference_in_changes_between_members_as_percent_of_their_mean_size": 5.0}}}, {"quantity": "shift from free SiI4's I bonded to Si, in eV", "methods_and_checks": ["Plane-wave PAW DFT in VASP 6.6.1, as the difference of total energies with and without a core hole, corrected on a surface for the hole's periodic images. Each functional takes the same structure, which r²SCAN+rVV10 in our DFT code relaxed, mostly from a learned potential's proposal. Each element's binding energies are tied to one measured line, so the functionals' agreement on their size shows little, and it's their changes between members that test them. The runs have a frozen core, and on our test molecules r²SCAN's 2p shifts of Al, Si, P and S were on average 6 to 7% larger than all-electron PySCF's, by up to 0.6 eV, and some metals' were off by as large a share or more. A small shift whose initial- and final-state parts nearly cancel can be off by a larger one. A member with unlike atoms of an element gives the sort that its note names. Unless the quantity names an element, that atom can be of another element from one member to the next, as the one that binds comes first. Outside metals each face has its own zero, its vacuum level, so a change of binding energy between faces includes that of their potentials, and spectra wouldn't show it as it stands. Members can differ in their site and coverage, and their own records have the known errors."], "members": [{"member": "bare Co(0001)", "note": "3d5/2 of I, bonded to 3 Co of the surface; counted from free SiI4's I bonded to Si; its sort is unchecked against measurements", "r²SCAN": -2.02, "RPBE": -2.11, "PBEsol": -1.88}, {"member": "bare Cu(111)", "note": "3d5/2 of I, bonded to 3 Cu of the surface; counted from free SiI4's I bonded to Si; its sort is unchecked against measurements", "r²SCAN": -2.34, "RPBE": -2.41, "PBEsol": -2.21}, {"member": "bare Mo(110)", "note": "3d5/2 of I, bonded to 3 Mo of the surface; counted from free SiI4's I bonded to Si; its sort is unchecked against measurements", "r²SCAN": -1.83, "RPBE": -1.87, "PBEsol": -1.66}, {"member": "bare Ru(0001)", "note": "3d5/2 of I, bonded to 3 Ru of the surface; counted from free SiI4's I bonded to Si; its sort is unchecked against measurements", "r²SCAN": -1.6, "RPBE": -1.62, "PBEsol": -1.38}, {"member": "bare Rh(111)", "note": "3d5/2 of I, bonded to 3 Rh of the surface; counted from free SiI4's I bonded to Si; its sort is unchecked against measurements", "r²SCAN": -1.7, "RPBE": -1.71, "PBEsol": -1.46}, {"member": "bare W(110)", "note": "3d5/2 of I, bonded to 3 W of the surface; counted from free SiI4's I bonded to Si; its sort is unchecked against measurements", "r²SCAN": -1.5, "RPBE": -1.57, "PBEsol": -1.43}], "agreement": {"margin": 0.1, "all methods": {"on_each_member's_sign": {"agree": 6, "disagree": 0}, "on_each_pair's_order": {"agree": 12, "disagree": 0, "too_close_to_tell": 3}}, "RPBE against r²SCAN": {"on_each_member's_sign": {"agree": 6, "disagree": 0}, "on_each_pair's_order": {"agree": 13, "disagree": 0, "too_close_to_tell": 2}, "mean_difference": -0.05, "mean_absolute_difference_as_percent_of_the_mean_size": 2.7, "mean_absolute_difference_in_changes_between_members_as_percent_of_their_mean_size": 10.4}, "PBEsol against r²SCAN": {"on_each_member's_sign": {"agree": 6, "disagree": 0}, "on_each_pair's_order": {"agree": 12, "disagree": 0, "too_close_to_tell": 3}, "mean_difference": 0.162, "mean_absolute_difference_as_percent_of_the_mean_size": 8.8, "mean_absolute_difference_in_changes_between_members_as_percent_of_their_mean_size": 20.6}}}, {"quantity": "shift from the substrate's own line, of a surface atom that the species has changed, in eV", "methods_and_checks": ["Plane-wave PAW DFT in VASP 6.6.1, as the difference of total energies with and without a core hole, corrected on a surface for the hole's periodic images. Each functional takes the same structure, which r²SCAN+rVV10 in our DFT code relaxed, mostly from a learned potential's proposal. Each element's binding energies are tied to one measured line, so the functionals' agreement on their size shows little, and it's their changes between members that test them. The runs have a frozen core, and on our test molecules r²SCAN's 2p shifts of Al, Si, P and S were on average 6 to 7% larger than all-electron PySCF's, by up to 0.6 eV, and some metals' were off by as large a share or more. A small shift whose initial- and final-state parts nearly cancel can be off by a larger one. A member with unlike atoms of an element gives the sort that its note names. Unless the quantity names an element, that atom can be of another element from one member to the next, as the one that binds comes first. Outside metals each face has its own zero, its vacuum level, so a change of binding energy between faces includes that of their potentials, and spectra wouldn't show it as it stands. Members can differ in their site and coverage, and their own records have the known errors."], "members": [{"member": "bare Co(0001)", "note": "2p3/2 of surface Co bonded to 9 Co, and to Si of the species; its own record has a doubt; its sort is unchecked against measurements", "r²SCAN": -0.05, "RPBE": -0.11, "PBEsol": -0.13}, {"member": "bare Cu(111)", "note": "2p3/2 of surface Cu bonded to 9 Cu, and to Si of the species; its sort is unchecked against measurements", "r²SCAN": 0.28, "RPBE": 0.29, "PBEsol": 0.28}, {"member": "bare Mo(110)", "note": "3d5/2 of surface Mo bonded to 10 Mo, and to Si and I of the species; its sort is unchecked against measurements", "r²SCAN": -0.13, "RPBE": -0.15, "PBEsol": -0.15}, {"member": "bare Ru(0001)", "note": "3d5/2 of surface Ru bonded to 9 Ru, and to Si of the species; its sort is unchecked against measurements", "r²SCAN": -0.47, "RPBE": -0.45, "PBEsol": -0.45}, {"member": "bare Rh(111)", "note": "3d5/2 of surface Rh bonded to 9 Rh, and to Si of the species; its sort is unchecked against measurements", "r²SCAN": -0.32, "RPBE": -0.33, "PBEsol": -0.35}, {"member": "bare W(110)", "note": "4f7/2 of surface W bonded to 10 W, and to Si of the species; the mean of 1 at -0.39 and 1 at -0.13 in r²SCAN; its sort is unchecked against measurements", "r²SCAN": -0.26, "RPBE": -0.26, "PBEsol": -0.25}], "agreement": {"margin": 0.1, "all methods": {"on_each_member's_sign": {"agree": 5, "disagree": 0, "too_close_to_tell": 1}, "on_each_pair's_order": {"agree": 11, "disagree": 0, "too_close_to_tell": 4}}, "RPBE against r²SCAN": {"on_each_member's_sign": {"agree": 5, "disagree": 0, "too_close_to_tell": 1}, "on_each_pair's_order": {"agree": 13, "disagree": 0, "too_close_to_tell": 2}, "mean_difference": -0.01, "mean_absolute_difference_as_percent_of_the_mean_size": 7.9, "mean_absolute_difference_in_changes_between_members_as_percent_of_their_mean_size": 10.7}, "PBEsol against r²SCAN": {"on_each_member's_sign": {"agree": 5, "disagree": 0, "too_close_to_tell": 1}, "on_each_pair's_order": {"agree": 11, "disagree": 0, "too_close_to_tell": 4}, "mean_difference": -0.0167, "mean_absolute_difference_as_percent_of_the_mean_size": 10.6, "mean_absolute_difference_in_changes_between_members_as_percent_of_their_mean_size": 13.6}}}]}